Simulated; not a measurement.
{"formula": "BaSi2O5", "space_group": "Pnma", "property": "point defect", "of": {"defect": "O vacancy", "site": ["O", "8d", 0.0865, 0.0374, 0.7618]}, "method": {"name": "DD-RSH-CAM supercell at one k-point, with the atoms held where r²SCAN left them after a search in PBEsol, and corrected for its size", "program": "VASP 6.6.1, with our DFT code for the band gap and the permittivities, and pydefect 0.10.1 for the correction", "known_error": "Seven anion vacancies' levels were 0.2 eV from measured ones on average."}, "notes": ["Only the nearest neighbours are listed, so longer bonds may be left out.", "In our tests on nine oxides of Zn, Cd or main-group metals, DD-RSH-CAM's gap was always wider than the measured one, by 0.7 eV on average. So this gap may be too wide, and levels may lie nearer one edge or both than is given.", "The remaining notes are on the crystal's structure and ground state.", "The gap in r²SCAN is typically 20 to 30% too narrow, by our tests."], "caution": "Some of these results are doubtful; see the notes after them.", "structure": {"cell": {"a": 13.56, "b": 7.699, "c": 4.632}, "sites": [["Ba", "4c", 0.0437, 0.25, 0.2155], ["Si", "8d", 0.1834, 0.5481, 0.6378], ["O", "4c", 0.3383, 0.25, 0.0446], ["O", "8d", 0.0865, 0.0374, 0.7618], ["O", "8d", 0.219, 0.0541, 0.3458]], "relaxed_in": "r²SCAN", "starting_structure": "a measured one from the Crystallography Open Database"}, "values": {"host_band_gap_eV": 9.14, "stable_charges": [2, 0], "further_charges_may_be_stable": true, "transition_levels": [{"charges": "+2/0", "above_valence_band_eV": 5.35, "below_conduction_band_eV": 3.79}]}, "ground_state": {"method": "r²SCAN", "program": "our DFT code", "energy_above_hull_meV_per_atom": 0, "magnetic_order": "none"}, "notes_on_the_results": {"notes": ["Charges from +2 to 0 were calculated, in a supercell of 128 atoms whose images lie 12.0 Å apart. There, at one mean-value k-point, away from Γ, VASP relaxed eight defect structures with PBEsol, and then, with r²SCAN, the best at each charge that the defect held. A relaxation stops, often at its first step in the second functional, once it is predicted to gain under 4 meV more in the first or 8 meV in the second, and that gain is counted. One that runs out of steps may have up to 50 meV left. The size correction (after Kumagai and Oba) uses a static permittivity of 6.4 to 8.4 by axis. Of three sites it is on the one that is lowest at a charge of +2, by 3.50 and 3.54 eV in PBEsol. Its other charges were started only there, and on another site its levels may differ.", "VASP then ran DD-RSH-CAM on three of the defect's structures and on the perfect cell, with the atoms held. Those are the states that were stable in r²SCAN or might become so, and the hybrid hasn't tested any other charge. The valence-band top is the perfect cell's highest level, moved by r²SCAN's step from its k-point to the true top, and the gap of 9.1 eV is DD-RSH-CAM's by our DFT code. DD-RSH-CAM's share of exact exchange falls from 100% at short range to 38% at long range, which is the inverse of the crystal's electronic permittivity, and is half way between at 0.3 Å.", "As the Fermi level rises through the gap, the defect's charge goes from +2 to 0. (+2/0) lies 5.35 eV above the valence-band top and 3.79 eV below the conduction-band bottom. It takes more than one electron at once (negative U), and there the charge +1 lies 0.57 eV higher. No negative state was found to be stable in the gap.", "Counting from the valence-band top, the study from r²SCAN's energies, in HSE06's gap of 6.6 eV, has (+2/0) at 3.36 eV. That puts (+2/0) 3.25 eV below HSE06's conduction-band bottom.", "At a charge of +2, one O atom nearby moves 1.0 Å towards the site, and then has 2 Si at 1.67 to 1.69 Å. At a charge of 0, its nearest Si (at first 1.58 Å away) moves about 0.2 Å inwards.", "At a charge of 0, DD-RSH-CAM leaves a force of 0.9 eV/Å, net of any in the perfect cell, on an atom, so that state might gain up to some tenths of an eV by relaxing.", "No run was made at a negative charge, since the search stops where PBEsol shows no level of the defect's own for more electrons, so such a state isn't ruled out."]}, "run_times": {"this_property": ["Our DFT code, r²SCAN DFPT permittivity and Born charges with their ground state (32 atoms, 24 k-points, further k-points of its own for the field's response): 22 s on 16 vCPUs (AMD EPYC).", "Our DFT code, RPA@r²SCAN dielectric matrix at one q-point with its ground state (32 atoms, 2 k-points, 2,018 empty bands, 150 eV screening cutoff): 91 s on 16 vCPUs (AMD EPYC).", "Our DFT code, DD-RSH-CAM single point (32 atoms, 18 k-points): 2.4 min on 16 vCPUs (AMD EPYC).", "Our DFT code, DD-RSH-CAM's screened stand-in single point with band energies (32 atoms, 18 k-points, bands at 1 k-point): 3.1 min on 16 vCPUs (AMD EPYC).", "Our DFT code, r²SCAN single point (32 atoms, 24 k-points): 16 s on 4 vCPUs (AMD EPYC).", "Our DFT code, HSE06 single point with band energies (32 atoms, 18 k-points, bands at 1 k-point): 2.4 min on 16 vCPUs (AMD EPYC).", "Our DFT code, r²SCAN single point with band energies (32 atoms, 48 k-points, bands at 4 k-points): 11 s on 16 vCPUs (AMD EPYC).", "Our DFT code, r²SCAN DFPT Γ-point phonons, permittivity and Born charges with their ground state (32 atoms, 24 k-points, further k-points of its own for the field's response): 73 s on 16 vCPUs (AMD EPYC).", "pydefect, finite-size charge corrections, 10 runs: 2 to 5 s each on 4 vCPUs, summing to 30 s.", "Its runs, timed or not, include those on the perfect crystal, and the semilocal search for the defect's structures."]}}